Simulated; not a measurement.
{"film": "amorphous InGaZnO₄ (cooled at 3 K/ps)", "defect": "an oxygen vacancy", "method": "Plane-wave PAW DFT in VASP 6.6.1, with the potentials In_d, Ga_d_GW, Zn, O and H, at 450 eV, in a periodic amorphous cell of about 72 metal atoms, made self-consistent at the one k-point (¼, ¼, ¼). Each run begins with a rough one in PBEsol, which in a charged cell gives a BRMIX warning, as it starts from neutral atoms. Every run is a single point at a structure that r²SCAN relaxed in our DFT code, in a cell that a learned potential had quenched. A defect's structure is a minimum from a search about one site. It needn't be the lowest there, nor its charge the stable one. The cell has one defect for about 100 O, and a uniform background cancels any charge. Its O are matched to the perfect film's by the least movement, which also names any vacant site, and a distance from the defect is from the nearest of that site and its H. The O K edge is the absorption of X-rays by one O's 1s electron, in the dipole approximation, as the mean of three polarisations. The cell is made self-consistent, without spin, with a whole 1s electron or half of one taken from that O and from the cell, in the meta-GGA r²SCAN or LAK. With that density held, the empty levels are found at four special k-points. A line's energy is its level, plus the cost in total energy of the whole hole in the same functional, plus one constant for each method, which puts crystalline ZnO's highest peak at 537.6 eV, the median of seven published spectra, which span 1.1 eV. Lines are Gaussians, 1 eV wide at half height, and there are no vibrations or excitations of a second electron. Everything is for 528 to 548 eV. The edge is where the cross-section first reaches 0.25 Mb, the mean energy is weighted by it, and a peak is a maximum that stands out by 3% of the highest. An initial-state shift is the depth of r²SCAN's 1s level with no hole, less the mean in the perfect cell. For that, the levels of the half of the atoms that lie furthest from the defect are aligned with the perfect cell's. The O is the hydroxyl's, or at a vacancy the one within 4 Å whose level the vacancy changes most, up or down. It's compared with the O at the same site of the perfect film. A film's spectrum would be the mean over all its O. The initial-state shifts aren't corrected for the charged defect's periodic images or background. In, Ga and Zn count as bonded to O within 2.65, 2.35 and 2.5 Å, and to H within 2.45, 2.2 and 2.25, and H to O within 1.3.", "film's_making": "The film is modelled by 8 cubic, periodic and stoichiometric cells of 168 atoms, with no surface and no hydrogen of their own. A learned potential cooled each from a melt, at 3 K/ps from 1,900 to 700 K, at no pressure. r²SCAN relaxed the cells to zero pressure, though a cube keeps a shear stress of about 1 GPa, and aged them: it put a vacancy (neutral, and +2) or a proton at each O, or a hydride beside each metal atom, relaxed, undid that and relaxed again, and kept any form that was over 0.04 eV lower with no O–O or metal–metal bond. A wider search can still find lower ones. A sputtered or ALD film isn't made so, and its structure may differ.", "known_errors": "At three sites in r²SCAN with a whole hole, a 3×3×3 mesh in place of the four k-points changed the cross-section by 1% on average, and moved the edge and peaks by at most 0.1 eV, though a faint peak can come or go. No larger cell was tried, and no second code has repeated a spectrum.", "lab_check": "Six measured peaks of crystalline β-Ga₂O₃, In₂O₃ and Mg(OH)₂ were compared with our nearest ones. On the scale that we had fixed beforehand, from the highest peaks of ZnO and MgO, r²SCAN's with a whole hole were 1.0 eV off on average, or 30% of the peaks' spacing, which misses our bar of 15%. That matched different peaks of MgO, so after seeing the spectra we set the scale here on ZnO alone. On it the miss is 0.5 eV (15%) with a whole hole in either functional, which is no fresh test. Half a hole does as well on the oxides, but gives no separate first peak in the hydroxide. The heights weren't checked, and we found no measured spectrum of a film like these or of a defect.", "series": "O K edges: oxygen vacancies in amorphous InGaZnO₄ (cooled at 3 K/ps)", "cell": {"name": "cell 5, site 73", "atoms_with_no_defect": "In24 Ga24 Zn24 O96", "side_Å": 12.88, "film's_density_g/cm³": 5.88}, "charge": "+2", "metals_about_the_vacant_site_in_the_perfect_film": "In2GaZn", "atoms_within_4_Å_of_the_defect_or_described_below,_by_their_numbers_in_this_cell,_xyz_in_Å": "the vacant site: 0.00 0.00 0.00; Zn 67: 1.80 0.13 0.76; O 142: 0.42 1.58 1.65; O 162: -2.28 -0.26 0.63; In 14: -0.12 -0.58 -2.34; O 99: 0.82 -1.42 1.81; O 139: -0.78 -2.19 -1.06; Ga 46: -0.42 -2.44 0.72; In 9: -1.64 1.46 1.71; O 134: -1.78 0.62 -2.04; O 135: 2.30 1.78 -0.15; O 140: 2.74 -1.46 0.03; Zn 66: 0.74 3.07 0.28; O 97: 1.09 1.02 -2.85; Ga 26: -3.09 -0.13 -1.03; Zn 51: -1.59 2.52 -2.15; Ga 32: 2.27 -2.69 1.27; O 154: -1.67 -2.70 2.01; O 85: -0.56 3.58 -1.02; In 19: 0.08 -0.95 3.68; O 74: -1.79 0.04 3.36; O 143: 1.71 -1.73 -3.00; Zn 65: 2.80 1.85 -1.97; O 157: 3.21 0.56 2.23; O 152: 0.95 -3.80 0.58", "about_this_form": ["A wider search in r²SCAN has since found a lower form at this site and charge."], "O": "atom 99", "is": "the most changed O within 4 Å", "neighbours_(and_how_many_O_each_metal_has)": "Ga at 1.95 Å (4 O), Ga at 2.00 Å (4 O), In at 2.07 Å (4 O), Zn at 2.11 Å (5 O)", "from_the_defect_Å": 2.44, "in_the_perfect_film": "Ga at 1.90 Å (4 O), Ga at 2.02 Å (5 O), In at 2.03 Å (4 O), Zn at 2.36 Å (5 O)", "moved_from_there_Å": 0.25, "initial-state_shift_in_r²SCAN_eV": 1.19, "of_which_the_change_from_the_perfect_film_eV": 0.74, "absorption_in_the_perfect_film": {"cross-section_in_Mb_at_every_0.5_eV_from_528_eV": {"r²SCAN, whole hole": "0.00 0.00 0.00 0.00 0.00 0.02 0.13 0.29 0.36 0.40 0.49 0.64 0.76 0.81 0.97 1.11 1.03 0.90 0.77 0.68 0.62 0.61 0.57 0.46 0.39 0.41 0.44 0.44 0.49 0.53 0.55 0.51 0.43 0.41 0.42 0.41 0.42 0.41 0.36 0.30 0.29", "r²SCAN, half a hole": "0.00 0.00 0.00 0.00 0.00 0.03 0.12 0.27 0.41 0.48 0.54 0.59 0.63 0.74 0.99 1.13 1.12 1.05 0.99 0.93 0.88 0.85 0.71 0.55 0.51 0.51 0.50 0.55 0.63 0.68 0.65 0.56 0.51 0.51 0.50 0.50 0.49 0.45 0.39 0.36 0.34", "LAK, whole hole": "0.00 0.00 0.00 0.00 0.00 0.04 0.19 0.31 0.34 0.38 0.50 0.64 0.73 0.80 0.97 1.09 1.00 0.88 0.74 0.64 0.57 0.56 0.52 0.43 0.37 0.39 0.41 0.41 0.47 0.53 0.55 0.50 0.43 0.41 0.41 0.41 0.41 0.40 0.35 0.30 0.28"}, "peaks_in_eV_(and_Mb)": {"r²SCAN, whole hole": "535.5 (1.11), 543.0 (0.55)", "r²SCAN, half a hole": "535.6 (1.14), 542.6 (0.68)", "LAK, whole hole": "535.5 (1.09), 542.9 (0.55)"}, "edge_eV": {"r²SCAN, whole hole": 531.37, "r²SCAN, half a hole": 531.44, "LAK, whole hole": 531.2}, "mean_energy_eV": {"r²SCAN, whole hole": 538.7, "r²SCAN, half a hole": 538.94, "LAK, whole hole": 538.65}}, "absorption_with_the_defect": {"cross-section_in_Mb_at_every_0.5_eV_from_528_eV": {"r²SCAN, whole hole": "0.00 0.00 0.00 0.00 0.00 0.00 0.02 0.11 0.26 0.46 0.63 0.64 0.69 0.84 1.02 1.06 0.96 0.88 0.86 0.85 0.81 0.74 0.69 0.61 0.54 0.48 0.40 0.36 0.36 0.36 0.45 0.54 0.53 0.46 0.41 0.40 0.38 0.33 0.28 0.26 0.28", "r²SCAN, half a hole": "0.00 0.00 0.00 0.00 0.00 0.00 0.03 0.10 0.28 0.53 0.67 0.67 0.60 0.67 0.90 1.15 1.15 1.01 0.98 1.01 0.99 1.01 0.95 0.78 0.68 0.59 0.51 0.47 0.43 0.50 0.62 0.65 0.61 0.56 0.54 0.51 0.43 0.35 0.31 0.31 0.33", "LAK, whole hole": "0.00 0.00 0.00 0.00 0.00 0.00 0.04 0.15 0.30 0.51 0.62 0.60 0.66 0.84 1.01 1.02 0.91 0.84 0.84 0.82 0.76 0.69 0.65 0.58 0.51 0.46 0.38 0.35 0.36 0.36 0.43 0.51 0.50 0.46 0.42 0.41 0.38 0.32 0.26 0.26 0.28"}, "peaks_in_eV_(and_Mb)": {"r²SCAN, whole hole": "535.3 (1.07), 543.6 (0.55)", "r²SCAN, half a hole": "533.2 (0.69), 535.7 (1.18), 538.6 (1.01), 543.4 (0.66)", "LAK, whole hole": "535.2 (1.04), 543.7 (0.52)"}, "edge_eV": {"r²SCAN, whole hole": 531.98, "r²SCAN, half a hole": 531.94, "LAK, whole hole": 531.84}, "mean_energy_eV": {"r²SCAN, whole hole": 538.66, "r²SCAN, half a hole": 538.95, "LAK, whole hole": 538.62}}, "change_from_the_perfect_film_eV": {"edge": {"r²SCAN, whole hole": 0.62, "r²SCAN, half a hole": 0.5, "LAK, whole hole": 0.64}, "mean energy": {"r²SCAN, whole hole": -0.04, "r²SCAN, half a hole": 0.01, "LAK, whole hole": -0.04}}, "run_times": ["r²SCAN ground state, with core levels and field gradients, in VASP, 2 runs (167 to 168 atoms): 644 to 863 s each on 16 vCPUs (AMD EPYC).", "r²SCAN single point with a core hole, and its absorption at that density, in VASP, 2 runs (167 to 168 atoms): 1,726 to 2,848 s each on 16 vCPUs (AMD EPYC).", "r²SCAN single point with half a core hole, and its absorption at that density, in VASP, 2 runs (167 to 168 atoms): 2,063 to 2,169 s each on 16 vCPUs (AMD EPYC).", "LAK single point with a core hole, and its absorption at that density, in VASP, 2 runs (167 to 168 atoms): 2,375 to 2,614 s each on 16 vCPUs (AMD EPYC, Intel Xeon).", "LAK ground state, with core levels and field gradients, in VASP, 2 runs (167 to 168 atoms): 1,013 to 1,425 s each on 16 vCPUs (AMD EPYC, Intel Xeon)."]}